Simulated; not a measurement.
{"formula": "InPO4·2H2O", "space_group": "P2_1/c", "property": "spin–orbit splittings at the band edges", "method": {"name": "r²SCAN with spin–orbit coupling", "program": "dft", "known_error": "In our tests on 11 semiconductors with no atom heavier than tellurium, r²SCAN's split-off energies were typically 5% under the measured ones (in Carrier and Wei, arXiv:cond-mat/0403409), while its gaps are usually too narrow, and its spin splittings have had only one test against measurement (Sakano et al., arXiv:1205.3005)."}, "notes": ["The bands, and so the gap, were made self-consistent with spin–orbit coupling, with no atom moved.", "The crystal has an inversion, which with time reversal keeps every level twofold, so no band's spins are split.", "The remaining notes are on the crystal's structure and ground state.", "The gap in r²SCAN is typically 20 to 30% too narrow, by our tests."], "caution": "The crystal's structure or ground state is in some doubt; see the notes after the results.", "values": {"r²SCAN_gap_without_the_coupling_eV": 4.82, "r²SCAN_gap_with_the_coupling_eV": 4.82, "valence_top_at": "Γ", "conduction_bottom_at": "Γ", "valence_spin_splitting_meV": 0, "valence_spin_splitting_coefficient_α_eV_Å": 0, "conduction_spin_splitting_meV": 0, "conduction_spin_splitting_coefficient_α_eV_Å": 0}, "structure": {"cell": {"a": 5.385, "b": 10.391, "c": 10.084, "beta": 118.81}, "sites": [["In", "4e", 0.1229, 0.1714, 0.2111], ["H", "4e", 0.0869, 0.0394, 0.7419], ["H", "4e", 0.3751, 0.1546, 0.5288], ["H", "4e", 0.3589, 0.5466, 0.2891], ["H", "4e", 0.4035, 0.6857, 0.0258], ["P", "4e", 0.2676, 0.6431, 0.6742], ["O", "4e", 0.06, 0.6666, 0.7362], ["O", "4e", 0.161, 0.7091, 0.5193], ["O", "4e", 0.1506, 0.5501, 0.2402], ["O", "4e", 0.2961, 0.4966, 0.66], ["O", "4e", 0.42, 0.1377, 0.447], ["O", "4e", 0.4413, 0.2011, 0.7146]], "relaxed_in": "r²SCAN", "starting_structure": "a measured one from the Crystallography Open Database"}, "ground_state": {"method": "r²SCAN", "program": "dft", "energy_above_hull_meV_per_atom": 0, "magnetic_order": "none"}, "notes_on_the_results": {"notes": ["Without the coupling, neither edge is a threefold level that lies clear of the other bands, so no split-off energy is given.", "The remaining notes are on the crystal's structure and ground state.", "The crystal's relaxation moved far from the starting structure."]}, "run_times": {"this_property": ["r²SCAN+SOC single point with band energies (48 atoms, 24 k-points, with a search for the band edges over many further k-points): 32 s on 16 vCPUs (AMD EPYC)."]}}